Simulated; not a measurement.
{"formula": "MgZn3Al", "space_group": "P2_1/m", "property": "relaxed structure and formation energy", "method": {"name": "r²SCAN", "program": "dft", "known_error": "On alloys and other crystals with few anions or none in our tests, it missed measured formation enthalpies by 0.05 eV per atom and volumes by 1.5% on average. Its competing phases and elements may have used any of our builds. Put on one zero, their energies agreed within 0.13 meV per atom in nine of ten, but about one magnetic run in fifty ended in another state."}, "notes": ["A learned potential took the relaxation's first steps, and DFT finished it. No distortion of lower symmetry was looked for, except any that an order of spins or orbitals brings, so the crystal may be unstable against one.", "The hull is built from a list of measured and predicted phases of these elements, in the same method. Most of those were relaxed by a learned potential and then loosely by DFT, which in a few left the potential's cell as it was.", "The states at the Fermi level are averaged over about 0.1 eV.", "A label such as Zn1 counts that element's sites, in the structure's order.", "The formation energy is relative to hcp Mg, hcp Zn and fcc Al.", "Our list of phases has no other structure of this formula, so none was compared."], "structure": {"cell": {"a": 5.035, "b": 5.056, "c": 6.402, "beta": 91.84}, "sites": [["Mg", "2e", 0.1266, 0.25, 0.3733], ["Zn", "2e", 0.6341, 0.25, 0.5444], ["Zn", "4f", 0.3597, 0.0014, 0.813], ["Al", "2e", 0.9031, 0.25, 0.8991]], "relaxed_in": "r²SCAN", "before_relaxation": {"source": "a calculated one from the Alexandria database", "space_group": "P2_1/m", "cell": {"a": 5.244, "b": 5.219, "c": 6.227, "beta": 92.34}, "sites": [["Mg", "2e", 0.1306, 0.25, 0.3736], ["Zn", "2e", 0.6362, 0.25, 0.546], ["Zn", "4f", 0.3559, 0.0021, 0.8185], ["Al", "2e", 0.9168, 0.25, 0.8986]]}}, "values": {"formation_energy_eV_per_atom": -0.033, "energy_above_hull_meV_per_atom": 68, "cohesive_energy_eV_per_atom": 1.98, "band_gap_eV": 0.0, "states_at_fermi_level_per_eV_per_atom": 0.26, "unenhanced_sommerfeld_coefficient_mJ_per_K2_per_mol_of_atoms": 0.6, "density_g_per_cm3": 5.05, "volume_Å3_per_atom": 16.29, "magnetic_order": "none", "dimensions_of_bonding": 3, "is_polar": false, "nearest_neighbours_Å": {"Zn–Zn": 2.51, "Zn–Al": 2.61, "Mg–Zn": 2.74}, "neighbours": {"Mg": "10 Zn at 2.74 to 3.27 Å, 3 Al (2 at 3.07 and 1 at 3.20 Å) and 2 Mg at 3.28 Å", "Zn1": "6 Zn (2 at 2.57, 2 at 2.62 and 2 at 2.91 Å), 1 Al at 2.61 Å and 4 Mg (1 at 2.74, 1 at 2.75 and 2 at 2.84 Å)", "Zn2": "5 Zn at 2.51 to 2.74 Å, 3 Al (1 at 2.63, 1 at 2.69 and 1 at 3.04 Å) and 3 Mg (1 at 2.97, 1 at 3.15 and 1 at 3.27 Å)", "Al": "7 Zn (5 at 2.61 to 2.69 and 2 at 3.04 Å), 2 Al at 2.99 Å and 3 Mg (2 at 3.07 and 1 at 3.20 Å)"}, "lowest_mixture_of_other_formulas": [{"formula": "MgZn2", "space_group": "P6_3/mmc", "share_of_atoms": 0.429, "formation_energy_eV_per_atom": -0.165, "structure_is_from": "the Materials Project"}, {"formula": "Mg2Zn11", "space_group": "Pm-3", "share_of_atoms": 0.371, "formation_energy_eV_per_atom": -0.084, "structure_is_from": "the Materials Project"}, {"formula": "Al", "share_of_atoms": 0.2}], "energy_above_that_mixture_meV_per_atom": 68}, "notes_on_the_results": {"notes": ["No lower state came from starting with parallel spins."]}, "run_times": {"relaxation_and_ground_state": ["The learned potential PET-MAD, first guess at the structure, which DFT may not use (10 atoms): 12 s on 4 vCPUs (Intel Xeon).", "r²SCAN single point, 2 runs (10 atoms): 9 s (200 k-points, light settings) and 12 s (60 k-points, spin-polarised) on 4 vCPUs (AMD EPYC).", "r²SCAN single point, 3 runs (10 atoms): from 7 s to 12 s (both of those: 200 k-points, spin-polarised, light settings) on 16 vCPUs, summing to 29 s.", "r²SCAN relaxation, 2 runs (10 atoms): 12 s (240 k-points, 7 steps) and 23 s (560 k-points, 8 steps) on 16 vCPUs (AMD EPYC).", "r²SCAN single point with band energies (10 atoms, 294 k-points, bands at 384 k-points): 13 s on 16 vCPUs (AMD EPYC).", "Together these used 23 vCPU-minutes."]}}